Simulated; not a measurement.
{"material": "amorphous Hf₅₉Al₄₁ oxide", "nominal_atomic_percent": {"Al": 14.67, "Hf": 21.11, "O": 64.22}, "how_its_cells_were_made": "The learned potential PET-MAD-S 1.6 cooled 6 melts of about 100 atoms (starting temperature 4300 to 4500 K) at 94 to 98 K/ps, with its pressure corrected to DFT's, to 45% of their starting temperature, and then to 300 K in a few ps. VASP, in r²SCAN+rVV10 without spin, then relaxed each glass's atoms and volume at 0 K. Springs kept the hot anions from pairing. So fast a quench leaves more disorder than a real glass has, and the composition may really crystallise or unmix.", "cells": 6, "density": {"method": "The volume that VASP's r²SCAN+rVV10 gave after the learned potential's quench.", "known_error": "It was 4% from the measured density (root mean square) in 45 oxide glasses and dense films.", "g_per_cm3": 7.55}, "thermal_conductivity": {"method": "Calculated by the harmonic theory of Allen and Feldman, in r²SCAN+rVV10 without spin, by our plane-wave PAW DFT code. That relaxed each cell's atoms again at its volume, to 0.003 eV/Å, and found its force constants by perturbation theory, at 500 eV and Γ. They were interpolated to 4×4×4 wavevectors, with the long-ranged forces of the Born charges. A mode's diffusivity sums its couplings to the others by the heat flux, and we gave that sum's delta function a Gaussian's standard deviation of 1.3 meV, which is four spacings of the lower half of the modes. The modes have Bose–Einstein statistics, and the structure is frozen at every temperature. Anharmonicity, the long free paths of sound waves, any electrons' heat and a film's interfaces are left out.", "known_error": "It usually reads low, and it failed its check on films. For about 55 bulk oxide glasses at room temperature, it gave a median 0.8 of the measured value, and 0.65 to 1.1 for eight in ten. About a quarter of those were measured as diffusivities, which we multiplied by our own heat capacities. For 19 oxide and nitride films the median was 0.8 too, but that range was 0.5 to 1.6, and it predicted the changes between one laboratory's films no better than assuming none. In–Zn and In–Ga–Zn oxides read 0.45 to 0.75, and no oxide of Hf or Zr could be checked. Other temperatures are nearly unchecked, and the cold values can be much lower still, as Si₃N₄'s was at 100 K.", "numerical_tests": "In tests on three to fourteen oxide cells each, other k-points, a higher cutoff or HSE06 moved the value at 300 K by under 2%. Twice the atoms moved Al₂O₃'s by 2%, and SiO₂'s by −1 ± 8%. VASP's force constants, with our own sum, agreed within 3% in two cells.", "at_300_k_w_per_m_k": 0.905, "its_standard_error_over_the_cells": 0.02, "by_cell_at_300_k_w_per_m_k": {"1": 0.963, "2": 0.867, "3": 0.847, "4": 0.994, "5": 0.858, "6": 0.899}, "thermal_diffusivity_at_300_k_mm2_per_s": 0.348, "by_temperature_w_per_m_k": {"100 K": 0.381, "150 K": 0.563, "200 K": 0.71, "250 K": 0.822, "300 K": 0.905, "400 K": 1.01, "500 K": 1.07, "600 K": 1.11}}, "minimum_thermal_conductivity": {"method": "Cahill and Pohl's formula, for comparison, with the speeds of sound from Voigt's averages of VASP's r²SCAN+rVV10 elastic constants. For those a learned potential proposed how the ions follow a strain.", "known_error": "For about 75 oxides and nitrides, the value at 300 K was a median 1.0 times the measured one, and 0.7 to 1.6 for eight in ten. Such cells' Young's moduli average about a fifth under the measured ones, so the speeds are probably a tenth low.", "longitudinal_and_transverse_speeds_km_per_s": [5.3, 2.78], "at_300_k_w_per_m_k": 1.0, "at_high_temperature_w_per_m_k": 1.2}, "thermodynamics": {"method": "Our harmonic sums over the same r²SCAN+rVV10 modes of our DFT code, at constant volume.", "known_error": "They weren't checked against measurements. They leave out anharmonicity, expansion, the glass transition and the configurational entropy.", "heat_capacity_j_per_g_k": {"100 K": 0.128, "150 K": 0.2, "200 K": 0.261, "250 K": 0.308, "300 K": 0.344, "400 K": 0.391, "500 K": 0.419, "600 K": 0.436}, "vibrational_entropy_at_300_k_j_per_k_and_mole_of_atoms": 17.6, "zero_point_energy_mev_per_atom": 76.2}, "vibrations": {"method": "Our sums over the same harmonic r²SCAN+rVV10 modes and Allen–Feldman diffusivities of our DFT code, with the cells pooled. A participation ratio is 1 where all atoms share a mode's energy equally.", "known_error": "They weren't checked against measurements. In four cells of various glasses, VASP's wavenumbers agreed within about 5 cm⁻¹ (root mean square). So small a cell describes the lowest band poorly, and overstates a localised mode's participation ratio.", "columns": ["per cent of the modes", "their mean diffusivity in mm²/s", "per cent of the conductivity at 300 K", "their mean participation ratio at Γ", "per cent of the infrared intensity at Γ, by the Born charges of every cell"], "by_wavenumber_per_cm": {"0 to 100": [7.5, 0.546, 16.3, 0.18, 0.9], "100 to 200": [15.4, 0.35, 20.8, 0.25, 5.0], "200 to 300": [13.8, 0.317, 15.6, 0.39, 12.4], "300 to 400": [14.2, 0.345, 15.6, 0.39, 18.8], "400 to 500": [14.0, 0.342, 13.3, 0.39, 20.7], "500 to 600": [12.7, 0.311, 9.2, 0.36, 18.3], "600 to 700": [8.9, 0.293, 5.0, 0.31, 10.9], "700 to 800": [7.8, 0.259, 3.1, 0.25, 7.0], "800 to 900": [4.9, 0.198, 1.2, 0.14, 4.7], "900 to 1000": [0.7, 0.057, 0.0, 0.03, 1.1], "1000 to 1100": [0.1, 0.02, 0.0, 0.02, 0.2]}}, "dielectric_response": {"method": "Perturbation theory in r²SCAN+rVV10 by our DFT code, on a shifted 2×2×2 mesh, with the ions' part from the harmonic modes at Γ. One soft mode can dominate that part in a cell, so these are medians over every cell.", "known_error": "These weren't themselves checked against measurements. In 356 oxide cells both constants were a median 2% above those of a method in VASP, whose static constant erred by about 25% against measured oxides. That one was 1.6 to 1.8 times too high for five of nine films with much La or Zr, and only 0.4 to 0.6 of the four highest measured constants, those of Nb₂O₅, SrTa₂O₆, LaLuO₃ and a bismuth borate.", "electronic_dielectric_constant": 3.88, "static_dielectric_constant": 17.7, "mean_born_charges_e": {"Al": 3.0, "Hf": 4.86, "O": -2.28}}, "run_times": ["r²SCAN+rVV10 relaxation, perturbation theory with a field and Allen–Feldman sums in our DFT code, 6 runs (98 to 103 atoms): 545 to 715 s each on 16 vCPUs (AMD EPYC)."]}